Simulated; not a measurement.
{"formula": "La6RuPd2", "space_group": "P2_1/c", "property": "electric field gradients and quadrupole couplings", "method": {"name": "r²SCAN", "program": "our DFT code", "known_error": "In our tests on 74 crystals, 83 quadrupole couplings of various elements lay typically 10% from the measured ones, and within 25% four times in five, though small ones can be far off."}, "notes": ["The gradients are for atoms at rest. Vzz is the tensor's principal value of largest size. A coupling is the size of eQVzz/h, for the isotope's tabulated quadrupole moment Q (Stone, IAEA, INDC(NDS)-0833, 2021). A site's number counts its element's sites in the structure's order.", "The gradient at Pd is what is left of large parts that cancel. In our repeats of gradients over 0.3 × 10²¹ V/m² that passed our other checks, our DFT code's and VASP's sizes differed by over a quarter at 3 of 36 sites of Pd and 12 of 55 of Pt."], "caution": "Some of these results are doubtful; see the notes after them.", "structure": {"cell": {"a": 6.944, "b": 7.6, "c": 12.341, "beta": 120.21}, "sites": [["La", "4e", 0.0918, 0.0485, 0.2472], ["La", "4e", 0.2462, 0.6836, 0.0747], ["La", "4e", 0.3886, 0.1826, 0.0667], ["Ru", "2a", 0, 0, 0], ["Pd", "4e", 0.3278, 0.1108, 0.7737]], "relaxed_in": "r²SCAN", "starting_structure": "a calculated one from the Alexandria database"}, "values": {"sites": {"La1": {"Vzz_1e21_V_per_m2": -7.52, "asymmetry": 0.4, "Vzz_axis": "at 88° to its shortest bond (to Ru)", "isotope": "139La", "quadrupole_coupling_size_MHz": 37.4, "highest_NQR_line_MHz": 7.9}, "La2": {"Vzz_1e21_V_per_m2": 4.13, "asymmetry": 0.38, "Vzz_axis": "at 57° to its shortest bond (to Ru)", "isotope": "139La", "quadrupole_coupling_size_MHz": 20.6, "highest_NQR_line_MHz": 4.34}, "La3": {"Vzz_1e21_V_per_m2": -4.25, "asymmetry": 0.74, "Vzz_axis": "at 80° to its shortest bond (to Ru)", "isotope": "139La", "quadrupole_coupling_size_MHz": 21.2, "highest_NQR_line_MHz": 4.27}, "Ru": {"Vzz_1e21_V_per_m2": -1.79, "asymmetry": 0.98, "isotope": "101Ru", "quadrupole_coupling_size_MHz": 19.9, "highest_NQR_line_MHz": 5.29}, "Pd": {"Vzz_1e21_V_per_m2": -8.15, "asymmetry": 0.51, "isotope": "105Pd", "quadrupole_coupling_size_MHz": 130, "highest_NQR_line_MHz": 37.3}}}, "ground_state": {"method": "r²SCAN", "program": "our DFT code", "energy_above_hull_meV_per_atom": 36, "magnetic_order": "none", "kind_of_order_is_decided_in_this_method": false}, "notes_on_the_results": {"notes": ["At Ru and Pd, a coarser mesh of k-points may change the gradient by up to a quarter, or by 0.04 × 10²¹ V/m² where it is small.", "Where the asymmetry is near 1, Vzz's sign and axis say little."]}, "run_times": {"this_property": ["Our DFT code, r²SCAN single point with electric field gradients, 2 runs (18 atoms): 34 s (168 k-points) and 42 s (336 k-points) on 16 vCPUs (Intel Xeon)."]}}